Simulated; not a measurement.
{"formula": "MgZr2TaN4", "space_group": "P2/m", "property": "optical response and colour of a metal", "method": {"name": "r²SCAN", "program": "dft", "known_error": "In our tests on 21 metals, its reflectance near 633 nm missed the measured one by 4 percentage points in the median, but by 19 to 28 in copper, TiN and AuAl₂, and in an earlier test by 38 in VN."}, "notes": ["The spectrum is that of independent particles, without local fields or spin–orbit coupling. The free electrons' damping isn't calculated, but taken as 0.1 eV. The transitions between bands are smeared by 0.1 eV, and their lifetimes, which would smooth peaks and dips, are left out.", "A reflectance is a flat surface's at normal incidence, and the colour is that of its mirror reflection in daylight. They and ε are means over polarisations. The film is free-standing and has that mean ε, and the sunlight is AM1.5G. The sphere is far smaller than the wavelength, and a value for a range is a mean over photon energy. The dip is the lowest clear local minimum from 390 to 750 nm, and its place is only rough.", "The lowest plasmon is taken as the first energy at which ε₁ rises through zero with an ε₂ under 2, or under 5 if that zero is sharp. The strongest peak of energy loss can lie far higher."], "structure": {"cell": {"a": 5.447, "b": 3.168, "c": 5.494, "beta": 109.39}, "sites": [["Mg", "1a", 0, 0, 0], ["Zr", "1e", 0.5, 0.5, 0], ["Zr", "1g", 0.5, 0, 0.5], ["Ta", "1f", 0, 0.5, 0.5], ["N", "2m", 0.2347, 0, 0.7464], ["N", "2n", 0.2413, 0.5, 0.2523]], "relaxed_in": "r²SCAN", "starting_structure": "a calculated one from the Alexandria database"}, "values": {"unscreened_plasma_energy_of_free_electrons_eV": 6.12, "least_unscreened_plasma_energy_over_polarisations_eV": 5.45, "polarisation_of_plasmon_and_onset": "in the direction in which the crystal conducts best", "lowest_plasmon_eV": 2.7, "interband_onset_eV": null, "width_of_clear_window_above_plasmon_eV": 0.25, "reflectance_percent": {"450 nm": 21, "550 nm": 72, "633 nm": 78, "650 nm": 78}, "permittivity_at_633_nm": {"ε1": -9.0, "ε2": 5.2}, "dip_in_reflectance": {"wavelength_nm": 410, "reflectance_percent": 11}, "interband_ε2": {"0.5 eV": 23, "0.75 eV": 20, "1 eV": 14, "1.25 eV": 11, "1.5 eV": 12, "2 eV": 4.4, "3 eV": 1.8, "5 eV": 4.0}, "plasmonic_quality_−ε1/ε2_at_633_nm": 1.7, "colour_CIELAB": {"L*": 87, "a*": -10, "b*": 45, "C*": 46}, "sunlight_absorbed_by_an_opaque_piece_percent": 30, "daylight_through_a_10_nm_film_percent": 64, "width_of_hyperbolic_range_eV": 0.0, "absorption_of_a_small_sphere_in_water_um2_per_um3": {"400 to 700 nm": 46, "700 to 1350 nm": 4.2}, "mean_interband_ε2_from_800_to_2500_nm": 15}, "ground_state": {"method": "r²SCAN", "program": "dft", "energy_above_hull_meV_per_atom": 93, "magnetic_order": "none"}, "notes_on_the_results": {"notes": ["The free electrons' plasma energy is 6.12 eV (6.7 along b, 6.2 at 5° from a and 5.5 nearly perpendicular to the ab plane). The plasmon is given for light polarised in the direction in which the crystal conducts best. With the transitions between bands, the lowest plasmon lies at 2.70 eV, where that polarisation's ε₁ rises through zero and ε₂, with the free electrons' part, is 0.97.", "Up to 8 eV, the mean ε₂ of the transitions between bands has a local peak of 5.4 at 3.8 eV. For light polarised in the direction in which the crystal conducts best, the ε₂ of the transitions between bands is already over 1 at 0.3 eV, the lowest energy that is looked at, so no onset is given. But it falls under 1 higher up. Counting only energies below 5 eV, it stays there longest from 2.28 eV, and that stretch ends at 2.95 eV. It stays under 1 from the plasmon up to 2.95 eV, which is a clear window of 0.25 eV.", "At 633 nm, by axis, ε is −9.5 + 3.6i at 33° from a, −9.0 + 2.3i along b and −8.5 + 9.8i at 14° from c. Depending on the polarisation, the reflectance runs from 65 to 86%, a contrast of 22 points by the unrounded values.", "Between 0.5 and 5 eV, a small sphere of it in water absorbs with its most prominent peak at 2.38 eV, where its cross-section for each volume is 126 μm² per μm³ and ε is −3.2 + 1.2i for the polarisation that absorbs most. The sphere's plasmon needs ε₁ near −3.5 and a small ε₂.", "From 2.71 eV to 2.89 eV, ε₁ is negative for one polarisation and positive for another, and that is the widest of several such stretches. But to count as hyperbolic it has to be larger in size than ε₂ in both, and no such range is 0.05 eV wide. Within that stretch it comes nearest at 2.75 eV, where ε is −1.3 + 3.1i at 13° from c and 0.40 + 0.98i along b."]}, "run_times": {"this_property": ["r²SCAN single point with independent-particle optics (8 atoms, 686 k-points, 80 bands, k·p interpolation between the k-points): 2.1 min on 4 vCPUs (Intel Xeon)."]}}